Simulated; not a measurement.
{"formula": "Mg4AgGa2", "space_group": "Cmmm", "property": "Bader charges", "method": {"name": "r²SCAN, with Bader's analysis of the density", "program": "our DFT code", "known_error": "In our tests on over 100 crystals, our DFT code's and VASP's mean charges of an element differed by 0.01 e in the median, and by about 0.3 e at most, in perchlorates, where our DFT code's match a calculation with all the electrons."}, "notes": ["A Bader charge is not an oxidation state: in a salt it's usually smaller, and in an alloy it also counts how the atoms share the space.", "Our own script averages the atoms' charges, and gives any maximum of the density on a bond between two like atoms of a non-metal or metalloid to those atoms.", "Electrons between the atoms, as in an electride, count as an atom's unless the density has a maximum there."], "values": {"mean_charges_e": {"Mg": 1.48, "Ag": -1.91, "Ga": -2.0}, "mean_basin_volumes_Å3": {"Mg": 7.8, "Ag": 35.6, "Ga": 36.6}}, "structure": {"cell": {"a": 7.035, "b": 8.922, "c": 4.46}, "sites": [["Mg", "4e", 0.25, 0.25, 0], ["Mg", "4h", 0.2777, 0, 0.5], ["Ag", "2a", 0, 0, 0], ["Ga", "4j", 0, 0.2322, 0.5]], "relaxed_in": "r²SCAN", "starting_structure": "a calculated one from the Alexandria database"}, "ground_state": {"method": "r²SCAN", "program": "our DFT code", "energy_above_hull_meV_per_atom": 63, "magnetic_order": "none"}, "run_times": {"this_property": ["Our DFT code, r²SCAN single point with Bader charges (7 atoms, 648 k-points): 19 s on 4 vCPUs (AMD EPYC)."]}}